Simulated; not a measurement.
{"formula": "KAgH2", "space_group": "I-42d", "property": "spin–orbit splittings at the band edges", "method": {"name": "r²SCAN with spin–orbit coupling", "program": "dft", "known_error": "In our tests on 11 semiconductors with no atom heavier than tellurium, r²SCAN's split-off energies were typically 5% under the measured ones (in Carrier and Wei, arXiv:cond-mat/0403409), while its gaps are usually too narrow, and its spin splittings have had only one test against measurement (Sakano et al., arXiv:1205.3005)."}, "notes": ["The bands, and so the gap, were made self-consistent with spin–orbit coupling, with no atom moved.", "Coordinates of k are in the reciprocal axes of the conventional cell.", "The remaining notes are on the crystal's structure and ground state.", "The gap in r²SCAN is typically 20 to 30% too narrow, by our tests."], "values": {"r²SCAN_gap_without_the_coupling_eV": 2.65, "r²SCAN_gap_with_the_coupling_eV": 2.62, "valence_top_at": "Γ", "conduction_bottom_at": "near k = (0.37, 0.36, 0.01)", "valence_spin_splitting_meV": 0, "valence_spin_splitting_coefficient_α_eV_Å": 0.07, "conduction_spin_splitting_meV": 41}, "structure": {"cell": {"a": 5.691, "c": 7.876}, "sites": [["K", "4a", 0, 0, 0], ["Ag", "4b", 0, 0, 0.5], ["H", "8d", 0.3844, 0.25, 0.125]], "relaxed_in": "r²SCAN", "starting_structure": "a calculated one from the Alexandria database"}, "ground_state": {"method": "r²SCAN", "program": "dft", "energy_above_hull_meV_per_atom": 38, "magnetic_order": "none"}, "notes_on_the_results": {"notes": ["Without the coupling, neither edge is a threefold level that lies clear of the other bands, so no split-off energy is given.", "Spins at the valence edge: the band's two branches lie within 1 meV of each other. Near Γ they part by 2αk, with a linear coefficient α of 0.07 eV Å across [0 0 1] and next to nothing along it. The spins turn the opposite way to k as k goes round the point, in Dresselhaus's pattern. Their component along any one axis makes up at most 50% of their squared length, with each direction of k weighted by its splitting squared. Rashba's pattern makes up 0% of the spins' squared length, with the same weights.", "Spins at the conduction edge: the band's two branches lie 41 meV apart. The edge is a valley away from the k-points at which time reversal makes them meet, so it has no linear coefficient."]}, "run_times": {"this_property": ["r²SCAN+SOC single point with band energies (8 atoms, 75 k-points, with a search for the band edges over many further k-points): 19 s on 16 vCPUs (Intel Xeon)."]}}